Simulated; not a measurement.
{"formula": "RbTlBr2", "space_group": "P4/mmm", "property": "effective masses", "method": {"name": "r²SCAN+rVV10 without spin–orbit coupling or phonons, as the bare bands' conductivity masses, averaged over each edge's carriers at 300 K", "program": "The DFT code and BoltzTraP2 26.3.1", "known_error": "Without spin–orbit coupling, masses in compounds of Tl, Pb, Bi, Po or At can be far off, and in our tests on two lead chalcogenides were about four times the measured ones or more."}, "notes": ["A carrier's mass is the harmonic mean over directions.", "The distance to the next band is the least at one k-point, among the states within 0.1 eV of the edge.", "Spin–orbit coupling on its heavy atoms can change the masses markedly.", "The remaining notes are on the crystal's structure and ground state.", "Without spin–orbit coupling, the gap in r²SCAN+rVV10 of a halide of Tl or Pb is typically about 10% too narrow.", "With spin–orbit coupling a gap in r²SCAN+rVV10 is usually too narrow, so it needn't be nearer the real one than the gap without."], "values": {"electron_mass_mₑ": 0.27, "electron_masses_by_direction_mₑ": {"in the ab plane": 0.31, "along c": 0.23}, "electron_density_of_states_mass_mₑ": 0.27, "effective_density_of_conduction_states_at_300_K_per_cm3": 3.5e+18, "conduction_bottom_at": "Z", "distance_to_the_next_conduction_band_eV": 1.34, "hole_mass_mₑ": 0.49, "hole_masses_by_direction_mₑ": {"in the ab plane": 0.47, "along c": 0.53}, "hole_density_of_states_mass_mₑ": 0.46, "effective_density_of_valence_states_at_300_K_per_cm3": 7.7e+18, "valence_top_at": "M", "distance_to_the_next_valence_band_eV": 0.68}, "structure": {"cell": {"a": 5.658, "c": 4.007}, "sites": [["Rb", "1a", 0, 0, 0], ["Tl", "1c", 0.5, 0.5, 0], ["Br", "2e", 0, 0.5, 0.5]], "relaxed_in": "r²SCAN+rVV10", "starting_structure": "a calculated one from the Alexandria database"}, "ground_state": {"method": "r²SCAN+rVV10", "program": "dft", "energy_above_hull_meV_per_atom": 1, "magnetic_order": "none"}, "run_times": {"this_property": ["r²SCAN+rVV10 single point with band energies, 4 runs (4 atoms, 72 k-points): from 5 s (bands at 54 k-points) to 5 s (bands at 68 k-points) on 4 vCPUs (AMD EPYC), summing to 20 s.", "r²SCAN+rVV10 single point with band energies, 2 runs (4 atoms, 72 k-points, bands at 320 k-points): 8 to 10 s each on 16 vCPUs (Intel Xeon).", "BoltzTraP2, band interpolation and Boltzmann transport (4 atoms, 2 bands, 322 irreducible k-points): 17 s on 4 vCPUs (AMD EPYC).", "Together these used 7.3 vCPU-minutes."]}}